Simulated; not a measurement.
{"formula": "K6Na3GaSb4", "space_group": "P6_3/mmc", "property": "point defect", "of": {"defect": "Eu on Na's site"}, "method": {"name": "DD-RSH-CAM supercell at one k-point, with the atoms held where r²SCAN+rVV10 left them after a search in PBEsol, and corrected for its size", "program": "VASP 6.6.1, with our DFT code for the band gap and the permittivities, and pydefect 0.10.1 for the correction", "known_error": "Levels of a 4f shell weren't checked against measurement, but in r²SCAN Eu's lay 1.1 and 2.9 eV nearer the valence band, in two crystals, than an empirical model of spectra puts them."}, "notes": ["Charges from +2 to −4 were calculated, in a supercell of 56 atoms whose images lie 10.1 Å apart. There, at one mean-value k-point, away from Γ, VASP relaxed 26 defect structures with PBEsol, and then, with r²SCAN+rVV10, the best at each charge that the defect held. A relaxation stops, often at its first step in the second functional, once it is predicted to gain under 4 meV more in the first or 8 meV in the second, and that gain is counted. One that runs out of steps may have up to 50 meV left. The size correction (after Kumagai and Oba) uses a static permittivity of 9.8 to 12.2 by axis.", "Where Eu has a partly filled d or f shell, its levels are less sure, since its structures and spins come from semilocal functionals, and a hybrid too can misplace such a shell. Spin–orbit coupling is left out, though it is strong in the f shell of Eu.", "Each charge's spin was set by Hund's rule. Only the nearest neighbours are listed, so longer bonds may be left out.", "The remaining notes are on the crystal's structure and ground state.", "Without spin–orbit coupling, a narrow gap in r²SCAN+rVV10 of a compound of Sb, Te, Hg or Tl can be too wide as well as too narrow."], "caution": "Some of these results are doubtful; see the notes after them.", "structure": {"cell": {"a": 10.103, "c": 10.422}, "sites": [["K", "12k", 0.208, 0.416, 0.5384], ["Na", "6h", 0.1153, 0.2306, 0.25], ["Ga", "2c", "1/3", "2/3", 0.25], ["Sb", "2a", 0, 0, 0], ["Sb", "6h", 0.482, 0.964, 0.25]], "relaxed_in": "r²SCAN+rVV10", "starting_structure": "a calculated one from the Materials Project"}, "values": {"host_band_gap_eV": 1.72, "stable_charges": [1, 0], "further_charges_may_be_stable": true, "transition_levels": [{"charges": "+1/0", "above_valence_band_eV": null, "below_conduction_band_eV": null}]}, "ground_state": {"method": "r²SCAN+rVV10", "program": "our DFT code", "energy_above_hull_meV_per_atom": 0, "magnetic_order": "none"}, "notes_on_the_results": {"notes": ["VASP then ran DD-RSH-CAM on six of the defect's structures and on the perfect cell, with the atoms held. Those are the states that were stable in r²SCAN or might become so, with any other spin that lay lowest in PBEsol but that neither of the two could hold, and the hybrid hasn't tested any other charge. The valence-band top is the perfect cell's highest level, moved by r²SCAN's step from its k-point to the true top, and the gap of 1.7 eV is DD-RSH-CAM's by our DFT code. These values leave out spin–orbit coupling, which narrows the ground state's gap by 0.07 eV. DD-RSH-CAM's share of exact exchange falls from 100% at short range to 15% at long range, which is the inverse of the crystal's electronic permittivity, and is half way between at 0.5 Å.", "As the Fermi level rises through the gap, the defect's charge goes from +1 to 0. (+1/0) isn't settled: at a charge of 0, a further electron may well be held like the one before it, but this method can't show by how much. It isn't known whether the defect can turn negative.", "Counting from the valence-band top, the study from r²SCAN+rVV10's energies, in HSE06's gap of 1.4 eV, has (+1/0) at 1.27 eV. That puts (+1/0) 0.11 eV below HSE06's conduction-band bottom.", "At a charge of +1, with seven unpaired electrons and 99% of the atoms' spin on one Eu, it has 4 Sb at 3.26 to 3.30 Å, 6 K at 3.60 to 4.00 Å, 1 Ga at 3.61 Å and 2 Na at 3.64 to 3.67 Å, where Na had 4 Sb at 3.30 to 3.38 Å, 6 K at 3.42 to 3.85 Å, 2 Na at 3.49 Å and 1 Ga at 3.82 Å.", "These further numbers aren't settled. By DD-RSH-CAM's own states, at +1, 0, −1, −2, −3 and −4, (+1/0) lies 0.05 eV inside the conduction band."]}, "run_times": {"this_property": ["Our DFT code, r²SCAN DFPT permittivity and Born charges with their ground state (28 atoms, 3×3×3 k-mesh, 4×4×4 k-mesh for the density and further k-points of its own for the field's response): 4.6 min on 16 vCPUs (Intel Xeon).", "Our DFT code, RPA@r²SCAN dielectric matrix at one q-point with its ground state (28 atoms, 1 k-point, 3,843 empty bands, 100 eV screening cutoff): 5.2 min on 16 vCPUs (Intel Xeon).", "Our DFT code, DD-RSH-CAM single point (28 atoms, 2×2×2 k-mesh): 64 s on 32 vCPUs (AMD EPYC).", "Our DFT code, DD-RSH-CAM's screened stand-in single point with band energies (28 atoms, 2×2×2 k-mesh, bands at 1 k-point): 2.2 min on 32 vCPUs (Intel Xeon).", "Our DFT code, r²SCAN single point (28 atoms, 3×3×3 k-mesh): 24 s on 4 vCPUs (AMD EPYC).", "Our DFT code, r²SCAN single point (28 atoms, 4×4×4 k-mesh): 7 s on 16 vCPUs (AMD EPYC).", "Our DFT code, r²SCAN single point with band energies, 3 runs (28 atoms, 3×3×3 k-mesh): from 12 s (bands at 6 k-points) to 18 s (bands at 18 k-points) on 16 vCPUs (AMD EPYC), summing to 45 s.", "Our DFT code, r²SCAN single point with band energies (28 atoms, 3×3×3 k-mesh, bands at 4 k-points): 36 s on 4 vCPUs (AMD EPYC).", "Our DFT code, HSE06 single point with band energies (28 atoms, 2×2×2 k-mesh, bands at 1 k-point): 2.2 min on 32 vCPUs (AMD EPYC).", "Our DFT code, r²SCAN DFPT Γ-point phonons, permittivity and Born charges with their ground state (28 atoms, 3×3×3 k-mesh, 4×4×4 k-mesh for the density and further k-points of its own for the field's response): 5.2 min on 16 vCPUs (AMD EPYC).", "pydefect, finite-size charge corrections, 31 runs: 2 to 3 s each on 4 vCPUs, summing to 77 s.", "Its runs, timed or not, include those on the perfect crystal, and the semilocal search for the defect's structures."]}}